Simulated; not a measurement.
{"reaction": "Sc(C5Me5)3 → Sc(C5Me5)2 + C5Me5", "what": "Loss of C5Me5 from tris(pentamethylcyclopentadienyl)scandium as a radical, in the gas", "ligands": {"C5Me5": "pentamethylcyclopentadienyl"}, "about": "Each species is calculated as one uncharged molecule in vacuum, in its lowest form found, whatever its form in a real solid, liquid or vapour. Molecules are chosen to fill series, and some have never been made.", "series": ["Loss of C5Me5 from M(C5Me5)3 as a radical, in the gas", "Loss of X from ScX3 as a radical, in the gas"], "method": {"program": "The DFT code, in Gaussian basis sets, with all electrons and scalar relativity (X2C).", "structures": "Shapes, conformers and spins were searched with the learned potential OrbMol-v2. The lowest few of each spin were then relaxed in PBE0-D3(BJ), which also gave the harmonic vibrations. That used x2c-TZVPPall on C and H, and the energies' basis on other atoms.", "energies": "Single points on those structures, each with a search for lower electronic states, in x2c-TZVPPall (quadruple zeta from K on) with added diffuse functions, and with no counterpoise correction. Open shells are unrestricted, and so is a singlet where that lowers it. Each species has the spin that is lowest in ωB97M-V, which is the main method. ωB97M(2) is a double hybrid. Its second-order term can fail badly for a partly filled d shell, above all in the first row.", "thermal_terms": "An ideal gas at 1 bar, of rigid rotors with PBE0-D3(BJ)'s unscaled harmonic vibrations. The entropy of modes under about 100 cm⁻¹ is damped by Grimme's formula. Only one conformer counts, so entropies and free energies of floppy molecules are rough. All the methods share these terms, and the spin–orbit shift.", "charges_and_bond_orders": "Intrinsic charges and spin populations come from the DFT code's own form of intrinsic atomic orbitals, and bond orders are Wiberg–Mayer indices in similar orbitals.", "spin_orbit_coupling": "Only degenerate radicals' first-order lowering is counted, from their PBE0 orbitals, or for a free atom from the DFT code's built-in PBE atom."}, "check_against_measurements": "This reaction counts as unchecked, as the check had too few cases like it. On 30 measured transition metals' bond enthalpies (nearly all to F, Cl or methyl, and none of them to Zr or Hf), ωB97M-V is off by a mean of 18 kJ/mol (4.8%), and passes the marks that were set beforehand.", "check_of_the_search": "Of 139 random reactions that were searched again, with 2.5 times the effort and other random starts, 0 of 263 species and 2 of 32 saddles came out over 4 kJ/mol lower. The largest fall in a barrier was 41 kJ/mol (13%). The reaction enthalpies moved by a mean of 0.1 kJ/mol (0.04%). That leaves out 1 whose repeat hadn't ended.", "products_less_reactants": {"enthalpy_at_298_K_kJ_per_mol": {"ωB97M-V": 145.3, "PBE0-D3(BJ)": 118.0, "r²SCAN-D4": 116.5, "ωB97M(2)": 161.1}, "agreement": "The 4 values agree on its sign. They span 45 kJ/mol, or 31% of ωB97M-V's.", "its_parts_kJ_per_mol": {"ωB97M-V electronic energy": 160.7, "spin–orbit shift": 0.0, "PBE0-D3(BJ) zero-point energy": -21.2, "heating to 298 K": 5.8}, "PBE0-D3(BJ)_entropy_at_298_K_J_per_mol_K": 258, "ωB97M-V_Gibbs_energy_at_1_bar_kJ_per_mol": {"298 K": 68, "500 K": 17, "700 K": -32}, "D3(BJ)_dispersion's_part_of_PBE0's_value_kJ_per_mol": 70.4}, "the_broken_bond_in_PBE0-D3(BJ)": {"ligand": "C5Me5", "binds": "by 1 of its 5 possible donor atoms", "distances_Å": {"Sc–C": [2.405, 3.007, 3.318, 3.974, 4.138]}, "sum_of_those_bonds'_orders": 0.61, "relaxed_force_constant_N_per_m": 69, "ligand's_intrinsic_charge_e": -0.56, "ligand's_Bader_charge_e": -0.69, "electronic_energy_to_part_the_unrelaxed_fragments_kJ_per_mol": 318, "their_relaxation_afterwards_kJ_per_mol": {"the rest": -79, "the ligand": -105}}, "ceilings_on_the_rate": {"method": "A rough ceiling, as no path was searched: the equilibrium constant, times the rate at which the two products would rejoin if every collision of hard spheres 5 Å across did so, and at most kT/h. A barrier to rejoining, a change of spin or the need to line up makes the real rate lower, perhaps by powers of ten. It's the forward rate alone, in the high-pressure limit, so a small molecule at a reactor's pressure can be far slower, and a surface far faster. The rates aren't checked against measurements, and an error of 10 kJ/mol changes one 8-fold at 300 °C. The methods share their entropies, whose error can be tenfold too, and isn't in the spread.", "200 °C": {"log10_of_the_rate_per_s": {"ωB97M-V": 6.9, "PBE0-D3(BJ)": 9.9, "r²SCAN-D4": 10.1, "ωB97M(2)": 5.2}, "spread_across_methods_in_powers_of_ten": 4.9, "in_ωB97M-V": {"set_by": "the products' parting", "ΔH_kJ_per_mol": 144, "log10_of_the_prefactor_of_exp(−ΔH/RT)_per_s": 22.9}}, "300 °C": {"log10_of_the_rate_per_s": {"ωB97M-V": 9.6, "PBE0-D3(BJ)": 12.1, "r²SCAN-D4": 12.3, "ωB97M(2)": 8.2}, "spread_across_methods_in_powers_of_ten": 4.1, "in_ωB97M-V": {"set_by": "the products' parting", "ΔH_kJ_per_mol": 143, "log10_of_the_prefactor_of_exp(−ΔH/RT)_per_s": 22.7}}, "400 °C": {"log10_of_the_rate_per_s": {"ωB97M-V": 11.5, "PBE0-D3(BJ)": 13.1, "r²SCAN-D4": 13.1, "ωB97M(2)": 10.3}, "spread_across_methods_in_powers_of_ten": 2.9, "at the cap that kT/h sets": ["PBE0-D3(BJ)", "r²SCAN-D4"], "in_ωB97M-V": {"set_by": "the products' parting", "ΔH_kJ_per_mol": 142, "log10_of_the_prefactor_of_exp(−ΔH/RT)_per_s": 22.5}}}, "species": [{"species": "Sc(C5Me5)3", "name": "tris(pentamethylcyclopentadienyl)scandium", "formula": "C30H45Sc", "spin": "singlet", "starts_relaxed": {"by the learned potential": 36, "by DFT, until clearly higher": 2}, "in_PBE0-D3(BJ)": {"bonds_to_the_centre": [{"ligand": "C5Me5", "count": 1, "binds": "by 1 of its 5 possible donor atoms", "distances_Å": {"Sc–C": [2.405, 3.007, 3.318, 3.974, 4.138]}, "sum_of_those_bonds'_orders": 0.61, "relaxed_force_constant_N_per_m": 69, "ligand's_intrinsic_charge_e": -0.56}, {"ligand": "C5Me5", "count": 1, "binds": "by 5 of its 5 possible donor atoms", "distances_Å": {"Sc–C": [2.499, 2.522, 2.544, 2.547, 2.578]}, "sum_of_those_bonds'_orders": 1.01, "ligand's_intrinsic_charge_e": -0.38}, {"ligand": "C5Me5", "count": 1, "binds": "by 5 of its 5 possible donor atoms", "distances_Å": {"Sc–C": [2.497, 2.505, 2.517, 2.532, 2.55]}, "sum_of_those_bonds'_orders": 1.05, "ligand's_intrinsic_charge_e": -0.35}], "angles_degrees": {"C5Me5–Sc–C5Me5": [112, 115, 133]}, "centre's_charge_e": {"intrinsic": 1.29, "Bader": 1.81}, "dipole_moment_D": 3.37, "highest_filled_level_eV": -4.84, "orbital_gap_eV": 3.66, "zero_point_energy_kJ_per_mol": 1753.1, "entropy_at_298_K_J_per_mol_K": 915, "strongest_harmonic_infrared_bands_[cm⁻¹,km/mol]": [[395, 91], [3014, 98], [3026, 254], [3037, 143], [3044, 124]], "atoms_Å": "Sc 0.000 0.000 0.000; C 0.055 3.724 3.623; C 0.199 2.290 3.242; C -0.498 1.217 3.923; C -1.407 1.439 5.083; C -0.184 0.039 3.313; C -0.602 -1.329 3.733; C 0.804 0.283 2.249; C 2.107 -0.404 2.664; C 0.966 1.750 2.247; C 1.936 2.470 1.373; H 0.362 3.891 4.660; H 0.660 4.379 2.995; H -0.984 4.069 3.552; H -0.862 1.837 5.944; H -1.887 0.514 5.404; H -2.199 2.161 4.855; H -0.752 -1.989 2.873; H 0.150 -1.810 4.369; H -1.535 -1.317 4.300; H 1.990 -1.479 2.778; H 2.929 -0.226 1.980; H 2.409 -0.009 3.645; H 1.828 3.553 1.448; H 2.972 2.227 1.636; H 1.828 2.224 0.307; C 2.025 -2.954 0.720; C 1.655 -1.916 -0.285; C 2.374 -0.761 -0.657; C 3.731 -0.330 -0.209; C 1.748 -0.210 -1.806; C 2.312 0.914 -2.612; C 0.701 -1.075 -2.197; C 0.109 -1.096 -3.564; C 0.600 -2.096 -1.222; C -0.279 -3.303 -1.254; H 2.183 -3.914 0.218; H 1.250 -3.115 1.473; H 2.943 -2.701 1.244; H 4.141 -0.996 0.547; H 3.759 0.686 0.187; H 4.413 -0.353 -1.065; H 2.509 1.806 -2.013; H 1.647 1.199 -3.426; H 3.268 0.626 -3.064; H -0.258 -0.126 -3.893; H -0.704 -1.811 -3.651; H 0.883 -1.400 -4.276; H 0.321 -4.217 -1.215; H -0.974 -3.353 -0.411; H -0.870 -3.347 -2.168; C -1.300 1.949 -2.763; C -1.599 1.283 -1.460; C -2.206 0.023 -1.243; C -2.779 -0.903 -2.263; C -2.491 -0.088 0.140; C -3.240 -1.209 0.781; C -2.152 1.137 0.760; C -2.737 1.614 2.039; C -1.544 1.960 -0.214; C -1.136 3.384 -0.036; H -1.665 1.363 -3.606; H -1.802 2.919 -2.809; H -0.237 2.138 -2.925; H -3.871 -0.877 -2.196; H -2.481 -1.941 -2.119; H -2.511 -0.614 -3.276; H -2.994 -1.303 1.839; H -3.028 -2.166 0.301; H -4.322 -1.052 0.712; H -2.159 2.419 2.482; H -2.834 0.824 2.779; H -3.741 2.002 1.827; H -0.283 3.647 -0.664; H -0.864 3.590 0.998; H -1.954 4.059 -0.311"}}, {"species": "Sc(C5Me5)2", "name": "bis(pentamethylcyclopentadienyl)scandium", "formula": "C20H30Sc", "spin": "doublet", "⟨S²⟩_in_ωB97M-V": 0.752, "starts_relaxed": {"by the learned potential": 32, "by DFT, until clearly higher": 2}, "in_PBE0-D3(BJ)": {"bonds_to_the_centre": [{"ligand": "C5Me5", "count": 2, "binds": "by 5 of its 5 possible donor atoms", "distances_Å": {"Sc–C": [2.401, 2.407, 2.441, 2.445, 2.466]}, "sum_of_those_bonds'_orders": 1.0, "ligand's_intrinsic_charge_e": -0.52}], "angles_degrees": {"C5Me5–Sc–C5Me5": [158]}, "centre's_charge_e": {"intrinsic": 1.03, "Bader": 1.46}, "centre's_intrinsic_spin_population": 0.89, "dipole_moment_D": 0.95, "highest_filled_level_eV": -3.1, "orbital_gap_eV": 2.25, "zero_point_energy_kJ_per_mol": 1161.3, "entropy_at_298_K_J_per_mol_K": 732, "strongest_harmonic_infrared_bands_[cm⁻¹,km/mol]": [[3014, 188], [3026, 343], [3033, 97], [3089, 132], [3122, 119]], "atoms_Å": "Sc 0.000 0.000 0.000; C 1.166 2.414 2.244; C 0.338 1.178 2.116; C -1.055 1.147 1.835; C -1.952 2.333 1.702; C -1.466 -0.215 1.890; C -2.866 -0.704 1.695; C -0.332 -1.014 2.195; C -0.323 -2.491 2.418; C 0.781 -0.151 2.335; C 2.161 -0.568 2.721; H 0.829 3.199 1.563; H 1.113 2.824 3.257; H 2.219 2.224 2.030; H -1.438 3.180 1.246; H -2.322 2.666 2.679; H -2.826 2.114 1.087; H -3.461 -0.594 2.608; H -3.391 -0.147 0.913; H -2.895 -1.761 1.424; H 0.643 -2.929 2.163; H -0.526 -2.738 3.466; H -1.081 -3.002 1.821; H 2.261 -0.653 3.808; H 2.909 0.151 2.385; H 2.424 -1.539 2.295; C 2.241 -2.125 -1.620; C 1.520 -0.819 -1.680; C 2.039 0.443 -1.282; C 3.373 0.666 -0.649; C 1.113 1.448 -1.660; C 1.289 2.919 -1.487; C 0.015 0.819 -2.296; C -1.146 1.518 -2.922; C 0.266 -0.579 -2.312; C -0.609 -1.627 -2.925; H 2.905 -2.180 -0.757; H 1.551 -2.968 -1.554; H 2.856 -2.284 -2.514; H 3.394 1.581 -0.055; H 3.652 -0.160 0.008; H 4.160 0.756 -1.404; H 1.706 3.379 -2.390; H 1.968 3.152 -0.667; H 0.340 3.419 -1.280; H -2.051 0.906 -2.911; H -0.945 1.766 -3.971; H -1.378 2.452 -2.407; H -0.282 -1.883 -3.938; H -1.647 -1.297 -3.002; H -0.600 -2.557 -2.350"}}, {"species": "C5Me5", "name": "pentamethylcyclopentadienyl radical", "formula": "C10H15", "smiles": "C[C]1C(C)=C(C)C(C)=C1C", "spin": "doublet", "⟨S²⟩_in_ωB97M-V": 0.767}], "run_times": ["search over shapes, conformers and spins, with the learned potential OrbMol-v2, 3 runs (25 to 76 atoms): 55 to 710 s each on 4 vCPUs (AMD EPYC, Intel Xeon).", "PBE0-D3(BJ) relaxations and vibrations, in the DFT code (76 atoms): 115 s on one H200.", "single points in four functionals, with PBE0's charges and bond orders, in the DFT code (76 atoms): 69 s on one H200.", "PBE0-D3(BJ) relaxations and vibrations, in the DFT code (51 atoms): 2,508 s on 32 vCPUs (AMD EPYC).", "single points in four functionals, with PBE0's charges and bond orders, in the DFT code (51 atoms): 846 s on 32 vCPUs (AMD EPYC).", "PBE0-D3(BJ) relaxations and vibrations, in the DFT code (25 atoms): 180 s on 8 vCPUs (AMD EPYC).", "single points in four functionals, with PBE0's charges and bond orders, in the DFT code (25 atoms): 133 s on 8 vCPUs (AMD EPYC).", "PBE0-D3(BJ) single points of the two unrelaxed fragments, in the DFT code (51 atoms): 53 s on 32 vCPUs (AMD EPYC)."]}